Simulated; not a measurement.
{"formula": "Mg3Pd4As", "space_group": "R-3m", "property": "Bader charges", "method": {"name": "r²SCAN, with Bader's analysis of the density", "program": "our DFT code", "known_error": "In our tests on over 100 crystals, our DFT code's and VASP's mean charges of an element differed by 0.01 e in the median, and by about 0.3 e at most, in perchlorates, where our DFT code's match a calculation with all the electrons."}, "notes": ["Sites are numbered by element in the order of the structure's list, and are given only where an element's atoms differ by 0.05 e or more.", "A Bader charge is not an oxidation state: in a salt it's usually smaller, and in an alloy it also counts how the atoms share the space.", "Our own script averages the atoms' charges, and gives any maximum of the density on a bond between two like atoms of a non-metal or metalloid to those atoms.", "Electrons between the atoms, as in an electride, count as an atom's unless the density has a maximum there."], "structure": {"cell": {"a": 4.461, "c": 21.737}, "sites": [["Mg", "3a", 0, 0, 0], ["Mg", "6c", 0, 0, 0.2514], ["Pd", "6c", 0, 0, 0.1265], ["Pd", "6c", 0, 0, 0.3768], ["As", "3b", 0, 0, 0.5]], "relaxed_in": "r²SCAN", "starting_structure": "a calculated one from the Alexandria database"}, "values": {"mean_charges_e": {"Mg": 1.6, "Pd": -1.12, "As": -0.3}, "charges_of_unlike_sites_e": {"Pd1": -0.87, "Pd2": -1.37}, "mean_basin_volumes_Å3": {"Mg": 5.5, "Pd": 22.6, "As": 17.9}}, "ground_state": {"method": "r²SCAN", "program": "our DFT code", "energy_above_hull_meV_per_atom": 50, "magnetic_order": "none"}, "run_times": {"this_property": ["Our DFT code, r²SCAN single point with Bader charges (8 atoms, 864 k-points): 16 s on 4 vCPUs (AMD EPYC)."]}}